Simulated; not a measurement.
{"formula": "CaAu2Si2", "space_group": "I4/mmm", "property": "Seebeck coefficient against doping and temperature", "of": {"carriers": "electrons"}, "method": {"name": "Boltzmann equation at a constant relaxation time, on r²SCAN's bands with spin–orbit coupling", "program": "The DFT code and BoltzTraP2 26.3.1", "known_error": "In our tests on six undoped semimetals at 300 K, it had the wrong sign in four, and missed the measured coefficients by 9 to 177 μV/K. In later tests with the DFT code on ScAs and WSi₂, whose bands overlap by over 1 eV, it had the right signs, and missed their small coefficients by up to 7 μV/K. Our only test on a doped crystal whose bands overlap by over 0.1 eV in r²SCAN was Cu₃SbSe₄, which is really a semiconductor, and there it missed measured coefficients by up to 340 μV/K."}, "notes": ["Each mass is that of one parabolic band with as many electrons and the same conductivity or Seebeck coefficient. Those are of the electrons alone, and count the undoped crystal's own among them.", "The values without an axis are for grains of all orientations side by side.", "While one sign of carrier conducts, the coefficient depends on how the relaxation time changes with energy, and not on its length. The second set of values has scattering in proportion to the density of states, which in doped crystals missed measurements by more, nearly always falling short, and sometimes had the wrong sign. Among undoped semimetals it had the measured sign in CoSi, NbP, NbAs, TaAs and ScAs, but on r²SCAN's bands not in Fe₂VAl.", "Doping only moves the Fermi level in the static crystal's bands, which is crude at 10²¹ per cm³. Phonon drag and polarons are left out, and whether the crystal can be so doped or so heated isn't calculated."], "caution": "Some of these results are doubtful; see the notes after them.", "values": {"seebeck_coefficient_microvolt_per_K": null}, "structure": {"cell": {"a": 4.329, "c": 10.056}, "sites": [["Ca", "2a", 0, 0, 0], ["Au", "4d", 0, 0.5, 0.25], ["Si", "4e", 0, 0, 0.3851]], "relaxed_in": "r²SCAN", "starting_structure": "a calculated one from the Materials Project"}, "ground_state": {"method": "r²SCAN", "program": "dft", "energy_above_hull_meV_per_atom": 0, "magnetic_order": "none"}, "notes_on_the_results": {"notes": ["The interpolation misses further points by about 13 meV, which is more than our check allows. So the figures are only a guide, and aren't counted as this crystal's values.", "The undoped crystal's own electrons and holes change the coefficient by 10 μV/K or more up to 10²¹ per cm³ at 300 K, up to 10²¹ at 600 K and up to 10²¹ at 900 K, and the second set's often at heavier doping and lower temperature too. Those values hang on the overlap, and on giving electrons and holes the same relaxation time. r²SCAN can close a real gap.", "The bands have an overlap of 3.42 eV, against an overlap of 3.36 eV without spin–orbit coupling. A narrow gap or an overlap can change much with the method, and these results with it.", "Within 0.3 eV of their bottom, the conduction bands have minima at the zone-boundary point k = (0.5, 0.5, 0.5) (2 valleys). Here k is in the reciprocal axes of the conventional cell. Valleys with a barrier of under 15 meV between them count as one.", "BoltzTraP2 interpolated the bands from 797 k-points that symmetry leaves distinct, and misses further points in and around the overlap by about 13 meV.", "If the real crystal has a gap, even HSE06 may leave it too narrow or closed, since the structure was relaxed without one, which can move the bonds that set it.", "The undoped values hang on the overlap, and the coefficient above all on the assumption that electrons and holes have the same relaxation time.", "The highest power factor is sought among the dopings of 10¹⁷ to 10²¹ per cm³ that give the coefficient the carriers' own sign, and leave the Fermi level within 0.5 eV of the overlap. At 300, 600 and 900 K its coefficient is under 100 μV/K in size, so the carriers' own conduction of heat would leave a poor thermoelectric."]}, "run_times": {"this_property": ["r²SCAN+SOC single point with band energies, 4 runs (5 atoms, 512 k-points): from 9 s (bands at 48 k-points) to 18 s (bands at 264 k-points) on 16 vCPUs (AMD EPYC), summing to 63 s.", "BoltzTraP2, band interpolation and Boltzmann transport (5 atoms, 7 bands, 797 irreducible k-points): 33 s on 4 vCPUs (AMD EPYC).", "BoltzTraP2, band interpolation and search for valleys (5 atoms, 7 bands, 797 irreducible k-points): 28 s on 4 vCPUs (AMD EPYC).", "Together these used 21 vCPU-minutes."]}}